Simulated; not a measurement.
{"formula": "CsBa2Ta3O10", "space_group": "P4/mmm", "property": "point defect", "of": {"defect": "Dy on Ba's site"}, "method": {"name": "HSE06 supercell at one k-point, with the atoms held where r²SCAN left them after a search in PBEsol, and corrected for its size, with the 4f electrons of Dy held in the core, as many as Dy³⁺ has", "program": "VASP 6.6.1, with our DFT code for the band gap and the permittivities, and pydefect 0.10.1 for the correction", "known_error": "This sort of defect wasn't checked systematically, but donors' levels deeper than 0.1 eV were 0.3 eV from measured ones on average, and anion vacancies' 0.5 eV; any level at which the 4f shell of Dy gains or loses an electron is missing, and so is any charge that needs one."}, "notes": ["Charges from +1 to −1 were calculated, in a supercell of 128 atoms whose images lie 11.2 Å apart. There, at one mean-value k-point, away from Γ, VASP relaxed twelve defect structures with PBEsol, and then, with r²SCAN, the best at each charge that the defect held. A relaxation stops, often at its first step in the second functional, once it is predicted to gain under 4 meV more in the first or 8 meV in the second, and that gain is counted. One that runs out of steps may have up to 50 meV left. The size correction (after Kumagai and Oba) uses a static permittivity of 15 to 35 by axis.", "Only the nearest neighbours are listed, so longer bonds may be left out.", "A shallow level's depth isn't the hybrid's own, since the model takes its mass and permittivity from the study in r²SCAN. In such a compound of Ta, HSE06's gap may be too wide as well as too narrow, and the levels' depths err with it.", "The remaining notes are on the crystal's structure and ground state.", "The gap in r²SCAN is typically 20 to 30% too narrow, by our tests."], "caution": "Some of these results are doubtful; see the notes after them.", "values": {"host_band_gap_eV": 3.38, "stable_charges": [1, 0], "transition_levels": [{"charges": "+1/0", "above_valence_band_eV": 3.38, "below_conduction_band_eV": 0.0, "kind": "shallow donor"}]}, "structure": {"cell": {"a": 3.963, "c": 15.901}, "sites": [["Cs", "1a", 0, 0, 0], ["Ba", "2g", 0, 0, 0.3566], ["Ta", "1d", 0.5, 0.5, 0.5], ["Ta", "2h", 0.5, 0.5, 0.2109], ["O", "2e", 0, 0.5, 0.5], ["O", "2h", 0.5, 0.5, 0.1001], ["O", "2h", 0.5, 0.5, 0.376], ["O", "4i", 0, 0.5, 0.2357]], "relaxed_in": "r²SCAN", "starting_structure": "a calculated one, made by putting other elements into a structure from the Materials Project or the Crystallography Open Database and relaxing it with the learned potential PET-OMat"}, "ground_state": {"method": "r²SCAN", "program": "our DFT code", "energy_above_hull_meV_per_atom": 0, "magnetic_order": "none"}, "notes_on_the_results": {"notes": ["VASP then ran HSE06 on two of the defect's structures and on the perfect cell, with the atoms held. Those are the states that were stable in r²SCAN or might become so, and the hybrid hasn't tested any other charge. The valence-band top is the perfect cell's highest level, moved by r²SCAN's step from its k-point to the true top, and the gap of 3.4 eV is HSE06's by our DFT code. These values leave out spin–orbit coupling, which hardly changes the ground state's gap.", "As the Fermi level rises through the gap, the defect's charge goes from +1 to 0. (+1/0) is shallow: no deeper state of its electron was found, and a hydrogen-like model with a calculated band mass of 0.44 free-electron masses binds it by under 0.01 eV. No negative state was found to be stable in the gap.", "Counting from the valence-band top, the study from r²SCAN's energies, in the same gap, has (+1/0) shallow, under 0.01 eV from the conduction-band bottom by a hydrogen-like model.", "At a charge of +1, it has 8 O at 2.36 to 2.65 Å, where Ba had 12 O at 2.76 to 3.02 Å (of which 4 O are now 3.40 to 3.62 Å away), and lies 0.5 Å off the site.", "The 4f electrons of Dy are held in the core, so any band edge, level or trapping that they would bring is left out. At a charge of −1 the extra electrons spread widely from each of the search's usual starting structures that settled in PBEsol, whose conduction band lies too low. So four distorted starting structures were relaxed again at a k-point where that band lies 1.02 eV higher. None gave a settled structure with those electrons localised in the gap. A DX centre isn't ruled out."]}, "run_times": {"this_property": ["Our DFT code, HSE06 single point with band energies (16 atoms, 36 k-points, bands at 3 k-points): 77 s on 16 vCPUs (Intel Xeon).", "Our DFT code, r²SCAN single point with band energies (16 atoms, 98 k-points, bands at 4 k-points): 19 s on 4 vCPUs (Intel Xeon).", "Our DFT code, r²SCAN DFPT Γ-point phonons, permittivity and Born charges with their ground state (16 atoms, 64 k-points, further k-points of its own for the field's response): 50 s on 16 vCPUs (Intel Xeon).", "pydefect, finite-size charge corrections, 16 runs: 2 to 5 s each on 4 vCPUs, summing to 51 s.", "Its runs, timed or not, include those on the perfect crystal, and the semilocal search for the defect's structures."]}}